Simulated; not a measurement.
{"formula": "HfZrTiIn", "space_group": "P4/nmm", "property": "plasma frequency and Fermi velocity", "method": {"name": "r²SCAN", "program": "The DFT code and BoltzTraP2 26.3.1", "known_error": "In our tests on 28 metals, its plasma frequencies missed the measured ones by 13% in the median and were mostly too high, most of all in the magnets Fe and FeSn, at 1.7 and 2.6 times the measured."}, "notes": ["BoltzTraP2 interpolated the bands from 456 irreducible k-points. The sums over the Fermi surface are at 300 K, without spin–orbit coupling, averaged over magnetic domains. The plasma frequency is Drude's, unscreened. All electrons are taken to have one mean free path λ, which isn't calculated. Correlations that make electrons heavier are left out.", "These are the figures of the magnetic order that is given, and can change much with that order."], "caution": "The crystal's structure or ground state is in some doubt; see the notes after the results.", "structure": {"origin_choice": 2, "cell": {"a": 4.267, "c": 9.195}, "sites": [["Hf", "2a", 0.75, 0.25, 0], ["Zr", "2c", 0.25, 0.25, 0.2565], ["Ti", "2b", 0.75, 0.25, 0.5], ["In", "2c", 0.25, 0.25, 0.7379]], "relaxed_in": "r²SCAN", "starting_structure": "a calculated one from the Alexandria database"}, "values": {"plasma_frequency_eV": 2.52, "rms_fermi_velocity_1e5_m_per_s": 2.25, "resistivity_times_mean_free_path_1e-16_ohm_m2": 19.5, "lowest_plasma_frequency_eV": 1.41, "highest_plasma_frequency_eV": 2.92, "resistivity_times_mean_free_path_along_best_axis_1e-16_ohm_m2": 14.7, "resistivity_times_mean_free_path_along_worst_axis_1e-16_ohm_m2": 58.0}, "ground_state": {"method": "r²SCAN", "program": "dft", "energy_above_hull_meV_per_atom": 52, "magnetic_order": "antiferromagnetic"}, "notes_on_the_results": {"notes": ["The plasma frequency is 2.92 eV in the ab plane and 1.41 along c, with a root mean square of 2.52. On their own k-mesh, these sums have 1.01 states per eV and atom at the Fermi level.", "The resistivity times λ is 14.7 × 10⁻¹⁶ Ω m² in the ab plane and 58.0 along c, with a harmonic mean of 19.5.", "The remaining notes are on the crystal's structure and ground state.", "DFT often gives a metal weak moments that the real one lacks, so this one's may not be real.", "In its magnetic order, a distortion strains the crystal by up to 0.3% and shifts atoms by up to 0.01 Å, which is averaged out in the structure that is given."]}, "run_times": {"this_property": ["r²SCAN single point with band energies, 5 runs (16 atoms, 256 k-points, spin-polarised): from 53 s (bands at 70 k-points) to 2.5 min (bands at 320 k-points) on 16 vCPUs (AMD EPYC), summing to 9.0 min.", "BoltzTraP2, band interpolation and Boltzmann transport, 3 runs (16 atoms, 24 bands): from 6 s (70 irreducible k-points) to 7 s (456 irreducible k-points) on 4 vCPUs (AMD EPYC), summing to 19 s.", "Together these used 2.4 vCPU-hours."]}}